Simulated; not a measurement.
{"formula": "La2ScNi2", "space_group": "P4/mbm", "property": "relaxed structure and formation energy", "method": {"name": "r²SCAN", "program": "dft", "known_error": "On alloys and other crystals with few anions or none in our tests, it missed measured formation enthalpies by 0.05 eV per atom and volumes by 1.5% on average. Its competing phases and elements may have used any of our builds. Put on one zero, their energies agreed within 0.13 meV per atom in nine of ten, but about one magnetic run in fifty ended in another state."}, "notes": ["A learned potential took the relaxation's first steps, and DFT finished it. No distortion of lower symmetry was looked for, except any that an order of spins or orbitals brings, so the crystal may be unstable against one.", "The hull is built from a list of measured and predicted phases of these elements, in the same method. Most of those were relaxed by a learned potential and then loosely by DFT, which in a few left the potential's cell as it was.", "In our tests the cohesive energies of 22 transition metals missed by 0.4 eV per atom on average, and a compound carries its elements' errors in proportion.", "The states at the Fermi level are averaged over about 0.1 eV.", "The formation energy is relative to double hcp La, hcp Sc (ferromagnetic in r²SCAN, unlike the real metal; the moments lower that metal by about 40 meV per Sc atom) and ferromagnetic fcc Ni.", "Our list of phases has no other structure of this formula, so none was compared."], "structure": {"cell": {"a": 7.54, "c": 3.974}, "sites": [["La", "4g", 0.1743, 0.6743, 0], ["Sc", "2b", 0, 0, 0.5], ["Ni", "4h", 0.377, 0.877, 0.5]], "relaxed_in": "r²SCAN", "before_relaxation": {"source": "a calculated one from the Alexandria database", "space_group": "P4/mbm", "cell": {"a": 7.561, "c": 3.992}, "sites": [["La", "4g", 0.1729, 0.6729, 0], ["Sc", "2b", 0, 0, 0.5], ["Ni", "4h", 0.3748, 0.8748, 0.5]]}}, "values": {"formation_energy_eV_per_atom": -0.188, "energy_above_hull_meV_per_atom": 128, "cohesive_energy_eV_per_atom": 4.43, "band_gap_eV": 0.0, "states_at_fermi_level_per_eV_per_atom": 1.02, "unenhanced_sommerfeld_coefficient_mJ_per_K2_per_mol_of_atoms": 2.41, "density_g_per_cm3": 6.47, "volume_Å3_per_atom": 22.6, "magnetic_order": "none", "dimensions_of_bonding": 3, "is_polar": false, "nearest_neighbours_Å": {"Ni–Ni": 2.62, "La–Ni": 2.94, "Sc–Ni": 2.99}, "neighbours": {"La": "6 Ni (2 at 2.94 and 4 at 3.02 Å), 4 Sc at 3.42 Å and 7 La (1 at 3.72, 4 at 3.94 and 2 at 3.97 Å)", "Sc": "4 Ni at 2.99 Å and 8 La at 3.42 Å [distorted cuboctahedron]", "Ni": "1 Ni at 2.62 Å, 6 La (2 at 2.94 and 4 at 3.02 Å) and 2 Sc at 2.99 Å"}, "shortest_distances_of_other_pairs_Å": {"Sc–Sc": 3.97}, "lowest_mixture_of_other_formulas": [{"formula": "La7Ni3", "space_group": "P6_3mc", "share_of_atoms": 0.571, "formation_energy_eV_per_atom": -0.2, "structure_is_from": "the Materials Project"}, {"formula": "ScNi", "space_group": "Pm-3m", "share_of_atoms": 0.343, "formation_energy_eV_per_atom": -0.466, "structure_is_from": "the Materials Project"}, {"formula": "ScNi2", "space_group": "Fd-3m", "share_of_atoms": 0.086, "formation_energy_eV_per_atom": -0.488, "structure_is_from": "the Materials Project"}], "energy_above_that_mixture_meV_per_atom": 128}, "notes_on_the_results": {"notes": ["No lower state came from starting with parallel or opposed spins. The first, coarse run had moments, which died in the relaxation."]}, "run_times": {"relaxation_and_ground_state": ["The learned potential PET-OMat, first guess at the structure, which DFT may not use (10 atoms): 9 s on 4 vCPUs (AMD EPYC).", "r²SCAN single point, 11 runs (10 atoms): from 16 s (192 k-points, light settings) to 38 s (400 k-points) on 4 vCPUs (Intel Xeon), summing to 5.2 min.", "r²SCAN single point, 6 runs (spin-polarised, light settings): from 11 s (10 atoms, 160 k-points) to 49 s (20 atoms, 80 k-points) on 16 vCPUs, summing to 2.9 min.", "r²SCAN relaxation, 2 runs (10 atoms, 160 k-points, spin-polarised, 5 steps): 19 to 33 s each on 16 vCPUs (Intel Xeon).", "r²SCAN single point with band energies (10 atoms, 192 k-points, bands at 119 k-points): 12 s on 16 vCPUs (Intel Xeon).", "Together these used 86 vCPU-minutes."]}}